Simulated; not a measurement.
{"step": "CH2C(O)CHCO* → CHC(O)CHCO* + H*", "face": "Ru(10-11)", "about": "Part of a network of reactions for the thermal atomic layer deposition of Ru on itself. The slab was cut from the crystal at rev-vdW-DF2's lattice (a = 2.711, c = 4.276 Å), and is 6.5 Å thick, with its lowest 50% of atoms held. In rev-vdW-DF2 its surface energy is 10% above that of the lowest face that was tried, (0001). In rev-vdW-DF2's tests of this slab with Cl, CO and an adatom, a finer k-mesh than the energies' moved an energy of adsorption by up to 0.02 eV (1.0%), a wider cell (where the site was the same) by 0.008 eV (0.4%), and more held layers by 0.09 eV (4.8%), where the percentages are of those energies' mean size.", "method": "Plane-wave PAW DFT in our DFT code. rev-vdW-DF2 made the structures and vibrations, from starts that learned potentials proposed, and r²SCAN+rVV10, optB88-vdW and RPBE are single points on those structures. optB88-vdW is close kin to rev-vdW-DF2, so their agreement shows little, and RPBE has no dispersion, so it binds large fragments too weakly. A star marks what is adsorbed. Each fragment is alone in its cell on a clean face, where a film that grows is crowded and rough. Energies are electronic, with no zero-point energy unless they say so. The slab is Ru56, with its lowest 28 atoms held, in a cell of 0.93 nm² by 22.5 Å, with a dipole correction. Its k-mesh is 2×2 shifted for structures and 3×3 for energies, which are extrapolated from a Gaussian smearing of 0.2 eV. Each energy had a search for lower electronic states. rev-vdW-DF2's also tested for a magnet, and the other methods have spin only where it found one. Wavenumbers are with the slab held still, so by the reduced mass the stretch of a bond to one of its atoms is too low, by up to about half where that atom is much the lighter. Reactants and products are each at their lowest found, and apart, from runs that aren't among those timed here. Atoms count as bonded within 1.22 times the sum of their covalent radii plus 0.1 Å, and hollows of different stacking aren't told apart.", "search": "The learned potential PET-MAD began 18 scans and 40 guesses with the bonds half made, and refined the lowest, which it also tried at 24 other places. Another learned potential climbed from 32 copies of the lowest tops. DFT tried 2 of the lowest paths, and a lower one may exist. Moves between sites and conformers are taken to be faster than the step. One calculator jumped between all these structures, which is the likely cause of any warning on its trajectory's energy.", "known_errors": ["Against 15 barriers of small molecules on Ru, Rh, Ir and NiAl, derived from measurements (three are those of functionals that match molecular beams, one of them RPBE), the mean absolute error was 0.41 eV (46% of the mean size) in rev-vdW-DF2, 0.50 (55%) in r²SCAN+rVV10, 0.35 (39%) in optB88-vdW and 0.16 (18%) in RPBE. On average rev-vdW-DF2 put the 7 from the gas 0.56 eV (77%) too low, the 5 splittings on the surface 0.29 eV (31%) too low and the 3 recombinations 0.28 eV (22%) too high. In rev-vdW-DF2, 29 differences between them of over 0.2 eV (0.87 on average) were 58% off, and 86% had the right sign. So rev-vdW-DF2 missed our pass mark (0.2 eV and 25%, with differences under 50% off and 85% right in sign). RPBE met it. Trends between faces are barely tested. No measured case had a halogen, a precursor or a large ligand, or was on Mo or a silicide.", "A random 162 steps were searched again on PET-MAD alone, about three times as hard and from another seed. In rev-vdW-DF2 its top was over 0.1 eV lower (about 14% of a typical barrier) in 24, and that much higher in 11. Only 10 of the lower ones were converged saddles that lead to the products, and those were at most 0.5 eV lower.", "As a test of the program alone, VASP made r²SCAN+rVV10 single points on the same structures for 1099 steps of smaller fragments without spin. Its barriers differed from our DFT code's by a mean 0.004 eV (0.6% of their mean size), and by at most 0.03."], "outcome": "The top is a saddle that was converged on DFT's forces, with a negative curvature along its mode. DFT relaxations from its two sides gave the structures before and after it. Those could stop at 0.05 eV/Å, so either may be a shelf and no true minimum.", "top_above_the_reactants_eV": {"rev-vdW-DF2": 0.86, "r²SCAN+rVV10": 0.92, "optB88-vdW": 0.93, "RPBE": 0.86, "range": "0.07 eV, 8% of their mean size (0.07 eV without RPBE)"}, "reaction_energy_eV": {"rev-vdW-DF2": 0.14, "r²SCAN+rVV10": 0.1, "optB88-vdW": 0.25, "RPBE": 0.16, "range": "0.15 eV, 92% of their mean size (0.15 eV without RPBE)", "signs": "agree"}, "rates": {"about": "By transition-state theory, at kT/h over the highest in free energy of the top and the two sides, with no tunnelling, diffusion or count of equivalent paths. Where two fragments meet, a constant is per site, and is to be multiplied by both coverages. The adsorbate's atoms vibrate harmonically on a rigid slab, with imaginary modes and those under 50 cm⁻¹ raised to that, which understates the entropy of what is loosely bound.", "°C": [200, 300, 400], "forward": {"rev-vdW-DF2_zero_point_change_to_the_top_eV": -0.19, "rev-vdW-DF2_prefactor_over_the_top_at_300_°C_per_s": "9.0e+12", "log10_rate_constant_per_s": {"rev-vdW-DF2": [5.7, 7.0, 8.0], "r²SCAN+rVV10": [5.1, 6.5, 7.5], "optB88-vdW": [4.9, 6.4, 7.4], "RPBE": [5.7, 7.1, 8.0], "range": [0.8, 0.7, 0.6], "range_without_RPBE": [0.8, 0.6, 0.6]}}, "backward": {"rev-vdW-DF2_zero_point_change_to_the_top_eV": -0.02, "rev-vdW-DF2_prefactor_over_the_top_at_300_°C_per_s": "7.9e+12", "log10_rate_constant_per_s": {"rev-vdW-DF2": [5.3, 6.7, 7.6], "r²SCAN+rVV10": [4.3, 5.9, 7.0], "optB88-vdW": [5.7, 7.0, 7.9], "RPBE": [5.7, 7.0, 7.9], "range": [1.4, 1.1, 0.9], "range_without_RPBE": [1.4, 1.1, 0.9]}}}, "in_rev-vdW-DF2": {"apart": {"CH2C(O)CHCO*": "C to 1 Ru (×3); O to 2 Ru (×2); C to 2 Ru", "CHC(O)CHCO*": "C to 2 Ru (×3); O to 1 Ru; C to 1 Ru; O to 2 Ru", "H*": "H to 3 Ru"}, "along_the_path": {"before": {"eV_against_the_top_on_the_structures_mesh": -0.61, "parting_C1–H3_Å": 1.11, "bonded": "C to 1 Ru (×3); O to 1 Ru; C to 2 Ru; O to 2 Ru"}, "top": {"eV_against_the_top_on_the_structures_mesh": 0.0, "parting_C1–H3_Å": 1.62, "bonded": "C to 2 Ru (×2); H to 1 Ru; C to 1 Ru (×2); O to 1 Ru; O to 2 Ru"}, "after": {"eV_against_the_top_on_the_structures_mesh": -0.48, "parting_C1–H3_Å": 2.98, "bonded": "C to 2 Ru (×3); H to 3 Ru; O to 1 Ru; C to 1 Ru; O to 2 Ru"}}, "at_the_top": {"bonds_to_the_slab_Å": {"C1–Ru(s)": [2.06, 2.23], "H3–Ru(s)": [1.75], "C4–Ru(s)": [2.42], "O5–Ru(s)": [2.08], "C6–Ru(s)": [2.18], "C8–Ru(s)": [2.03, 2.19], "O9–Ru(s)": [2.11, 2.2]}, "own_bonds_Å": {"C1–H2": 1.1, "C1–C4": 1.49, "C4–O5": 1.34, "C4–C6": 1.45, "C6–H7": 1.1, "C6–C8": 1.43, "C8–O9": 1.36}, "bader_charge_e": -1.45, "bader_charges_e": {"C1": -0.3, "H2": 0.08, "H3": -0.07, "C4": 0.56, "O5": -1.01, "C6": -0.1, "H7": 0.08, "C8": 0.31, "O9": -1.0}, "work_function_eV": {"clean": 5.2, "with_it": 5.05}, "d_band_centre_of_the_bonded_atoms_when_clean_eV": -1.38, "largest_move_of_a_slab_atom_Å": 0.18, "wavenumbers_cm-1": "911i 156 209 252 299 313 374 412 458 496 503 555 592 608 652 739 817 857 1015 1046 1109 1178 1223 1337 1496 2996 3018", "structure_Å": "C1 0.00 0.00 1.50; H2 0.02 -0.78 2.28; H3 -1.34 0.92 1.38; C4 0.96 1.11 1.74; O5 2.24 0.77 1.98; C6 0.70 2.53 1.91; H7 1.46 3.08 2.48; C8 -0.39 3.24 1.33; O9 -0.40 4.60 1.47; Ru(s) 0.81 -0.32 -0.36; Ru(s) -1.76 -0.27 0.17; Ru(s) 0.89 2.47 -0.26; Ru(s) 3.11 1.03 0.10; Ru(s) -1.82 2.45 0.11; Ru(s) 0.84 5.17 -0.25; Ru(s) -1.86 5.16 0.06"}}, "run_times": ["a search for a fragment's poses with the learned potential PET-MAD (65 atoms): 398 s on 16 vCPUs (Intel Xeon).", "a search for a step's saddles with the learned potential PET-MAD (65 atoms): 809 s on 16 vCPUs (Intel Xeon).", "rev-vdW-DF2 search for a saddle and its ends in our DFT code, with the learned potential PET-MAD choosing the steps (65 atoms): 323 s on 16 vCPUs (AMD EPYC).", "rev-vdW-DF2 relaxation of a slab in our DFT code (56 atoms): 27 s on 16 vCPUs (AMD EPYC).", "rev-vdW-DF2 single point on a slab in our DFT code, with a search for lower electronic states, 3 runs (56 to 65 atoms): 19 to 310 s each on 16 vCPUs (AMD EPYC, Intel Xeon).", "r²SCAN+rVV10 single point on a slab in our DFT code, with a search for lower electronic states, 2 runs (56 to 65 atoms): 134 to 390 s each on 16 vCPUs (AMD EPYC, Intel Xeon).", "optB88-vdW single point on a slab in our DFT code, with a search for lower electronic states, 2 runs (56 to 65 atoms): 38 to 45 s each on 16 vCPUs (AMD EPYC).", "RPBE single point on a slab in our DFT code, with a search for lower electronic states, 2 runs (56 to 65 atoms): 30 to 65 s each on 16 vCPUs (AMD EPYC, Intel Xeon).", "searches for saddles and their ends with a learned potential, and not DFT (65 atoms): 16 s on one shared H100.", "rev-vdW-DF2 force constants of an adsorbate by finite differences in our DFT code, 2 runs (65 atoms): 302 to 368 s each on 16 vCPUs (AMD EPYC)."]}